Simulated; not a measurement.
{"formula": "TlPbI2Br", "space_group": "Cmcm", "property": "effective masses", "method": {"name": "r²SCAN+rVV10 without spin–orbit coupling or phonons, as the bare bands' conductivity masses, averaged over each edge's carriers at 300 K", "program": "The DFT code and BoltzTraP2 26.3.1", "known_error": "Without spin–orbit coupling, masses in compounds of Tl, Pb, Bi, Po or At can be far off, and in our tests on two lead chalcogenides were about four times the measured ones or more."}, "notes": ["A carrier's mass is the harmonic mean over directions.", "The distance to the next band is the least at one k-point, among the states within 0.1 eV of the edge.", "Spin–orbit coupling on its heavy atoms can change the masses markedly.", "Coordinates of k are in the reciprocal axes of the conventional cell.", "The remaining notes are on the crystal's structure and ground state.", "Without spin–orbit coupling, the gap in r²SCAN+rVV10 of a halide of Tl or Pb is typically about 10% too narrow.", "With spin–orbit coupling a gap in r²SCAN+rVV10 is usually too narrow, so it needn't be nearer the real one than the gap without."], "values": {"electron_mass_mₑ": 0.41, "electron_masses_by_direction_mₑ": {"along a": 0.25, "along b": 0.47, "along c": 0.79}, "electron_density_of_states_mass_mₑ": 0.88, "effective_density_of_conduction_states_at_300_K_per_cm3": 2.1e+19, "conduction_bottom_at": "near k = (0, 1, 0.22)", "distance_to_the_next_conduction_band_eV": 0.0, "hole_mass_mₑ": 0.74, "hole_masses_by_direction_mₑ": {"along a": 0.71, "along b": 0.74, "along c": 0.77}, "hole_density_of_states_mass_mₑ": 0.8, "effective_density_of_valence_states_at_300_K_per_cm3": 1.8e+19, "valence_top_at": "zone-boundary point k = (0, 1, 0)", "distance_to_the_next_valence_band_eV": 0.13}, "structure": {"cell": {"a": 4.602, "b": 14.974, "c": 11.135}, "sites": [["Tl", "4c", 0, 0.2665, 0.25], ["Pb", "4a", 0, 0, 0], ["I", "8f", 0, 0.356, 0.5591], ["Br", "4c", 0, 0.923, 0.25]], "relaxed_in": "r²SCAN+rVV10", "starting_structure": "a calculated one from the Alexandria database"}, "ground_state": {"method": "r²SCAN+rVV10", "program": "dft", "energy_above_hull_meV_per_atom": 3, "magnetic_order": "none"}, "run_times": {"this_property": ["r²SCAN+rVV10 single point with band energies, 2 runs (10 atoms, 24 k-points): 10 s (bands at 1 k-point) and 22 s (bands at 34 k-points) on 4 vCPUs (Intel Xeon).", "r²SCAN+rVV10 single point with band energies, 5 runs (10 atoms, 24 k-points): from 19 s (bands at 260 k-points) to 29 s (bands at 320 k-points) on 16 vCPUs (Intel Xeon), summing to 2.1 min.", "BoltzTraP2, band interpolation and Boltzmann transport (10 atoms, 5 bands, 711 irreducible k-points): 16 s on 4 vCPUs (AMD EPYC).", "Together these used 37 vCPU-minutes."]}}